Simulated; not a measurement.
{"formula": "Li5MgAu6", "space_group": "P2/m", "property": "plasma frequency and Fermi velocity", "method": {"name": "r²SCAN", "program": "The DFT code and BoltzTraP2 26.3.1", "known_error": "In our tests on 28 metals, its plasma frequencies missed the measured ones by 13% in the median and were mostly too high, most of all in the magnets Fe and FeSn, at 1.7 and 2.6 times the measured."}, "notes": ["The sums over the Fermi surface are at 300 K, without spin–orbit coupling. The plasma frequency is Drude's, unscreened. All electrons are taken to have one mean free path λ, which isn't calculated. Correlations that make electrons heavier are left out."], "caution": "Some of these results are doubtful; see the notes after them.", "structure": {"cell": {"a": 4.42, "b": 6.262, "c": 6.873, "beta": 105.55}, "sites": [["Li", "1a", 0, 0, 0], ["Li", "2m", 0.3336, 0, 0.6691], ["Li", "2n", 0.3349, 0.5, 0.6674], ["Mg", "1b", 0, 0.5, 0], ["Au", "2j", 0.5, 0.2397, 0], ["Au", "4o", 0.1707, 0.2456, 0.3397]], "relaxed_in": "r²SCAN", "starting_structure": "a calculated one from the Alexandria database"}, "values": {"plasma_frequency_eV": 7.16, "rms_fermi_velocity_1e5_m_per_s": 11.0, "resistivity_times_mean_free_path_1e-16_ohm_m2": 11.2, "lowest_plasma_frequency_eV": 6.97, "highest_plasma_frequency_eV": 7.4, "resistivity_times_mean_free_path_along_best_axis_1e-16_ohm_m2": 10.6, "resistivity_times_mean_free_path_along_worst_axis_1e-16_ohm_m2": 11.8}, "ground_state": {"method": "r²SCAN", "program": "dft", "energy_above_hull_meV_per_atom": 3, "magnetic_order": "none"}, "notes_on_the_results": {"notes": ["The plasma frequency is 7.40 eV at 9° from [10−1], 7.09 along b and 6.97 at 17° from [101], with a root mean square of 7.16. On their own k-mesh, these sums have 0.25 states per eV and atom at the Fermi level.", "The resistivity times λ is 10.6 × 10⁻¹⁶ Ω m² at 10° from [10−1], 11.2 along b and 11.8 at 15° from [101], with a harmonic mean of 11.2.", "A check of the slopes at some points suggests that the interpolation makes the plasma frequency about 4% too low."]}, "run_times": {"this_property": ["r²SCAN single point with band energies, 32 runs (12 atoms, 270 k-points): from 12 s (bands at 123 k-points) to 1.8 min (bands at 320 k-points) on 16 vCPUs (Intel Xeon), summing to 17 min.", "BoltzTraP2, band interpolation and Boltzmann transport, 4 runs (12 atoms): from 8 s (7 bands, 330 irreducible k-points) to 29 s (7 bands, 2,328 irreducible k-points) on 4 vCPUs (AMD EPYC), summing to 59 s.", "BoltzTraP2, band interpolation and Boltzmann transport, 2 runs (12 atoms, 7 bands): 2.0 min (6,322 irreducible k-points) and 8.6 min (13,364 irreducible k-points) on 32 vCPUs.", "Together these used 10 vCPU-hours."]}}